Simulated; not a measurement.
{"formula": "NbCrMn4", "space_group": "F-43m", "property": "altermagnetism and spin splitting", "method": {"name": "r²SCAN", "program": "dft", "known_error": "Its classing of a given order agreed with a second analysis for all 137 antiferromagnets in our tests, so it is as sure as the calculated order and structure."}, "notes": ["The remaining notes are on the crystal's structure and ground state.", "r²SCAN puts the magnetic metals Cr, Fe and Co too low in energy beside many of their compounds, so one that has been made can seem unstable, most of all where that element is among its competing phases.", "r²SCAN can give a metal moments that are too large, or that the real one lacks, and can choose the wrong order."], "caution": "The crystal's structure or ground state is in some doubt; see the notes after the results.", "values": {"is_altermagnet": false, "largest_spin_moment_within_a_sphere_μB": 3.33}, "structure": {"cell": {"a": 6.964}, "sites": [["Nb", "4a", 0, 0, 0], ["Cr", "4c", 0.25, 0.25, 0.25], ["Mn", "16e", 0.6241, 0.6241, 0.6241]], "relaxed_in": "r²SCAN", "starting_structure": "a calculated one from the Alexandria database"}, "ground_state": {"method": "r²SCAN", "program": "dft", "energy_above_hull_meV_per_atom": 145, "magnetic_order": "antiferromagnetic"}, "notes_on_the_results": {"notes": ["In the calculated order, spins are opposed in 2/3 of the Mn–Mn pairs at 2.44 Å and in none at 2.48 Å. The real crystal's pattern can be another.", "It isn't an altermagnet, since a translation takes one spin's atoms to the other's, which makes the two spins' bands the same at every k-point. None of the orders that were searched is one.", "The remaining notes are on the crystal's structure and ground state.", "In its magnetic order, a distortion shifts atoms by up to 0.05 Å, which is averaged out in the structure that is given."]}}